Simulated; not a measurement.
{"formula": "NiTe2", "space_group": "Pa-3", "property": "shifts of the vibrations at Γ with pressure", "method": {"name": "harmonic modes at Γ, from force constants by displacements in r²SCAN, in cells with 2% less and more volume, with the shape and atoms relaxed, in the same magnetic order", "program": "The DFT code, with our own scripts for the modes and their slopes", "known_error": "In our only test on a metal, Sb, the slope was nearly twice the measured one, while in 14 insulators without moments, half of 62 measured slopes, all under 10 cm⁻¹ per GPa, were met within 0.4."}, "notes": ["A Grüneisen parameter is −d ln ν/d ln V, and a slope is that times the frequency over the bulk modulus, both at zero pressure and 0 K.", "In our tests, two codes' Grüneisen parameters differed by up to 0.15 for lines above 170 cm⁻¹, and mostly by up to 0.4 for those from 90 to 150, and none under 90 was compared. For a line near 90 cm⁻¹ that pressure softens fast, they were −5.9 and −4.4.", "In our tests on 20 non-magnetic metals in r²SCAN, 1.5 times the k-points along each axis changed the highest line's Grüneisen parameter by 3% or less in 18, and by 10 and 14% in the other two.", "The magnetic order lowers the symmetry, and so splits some lines. Their means are given.", "The k-points can move a metal's low modes far: in our tests a denser mesh raised one by half in one metal, and made a large imaginary one real in another.", "The values leave out spin–orbit coupling.", "The remaining notes are on the crystal's structure and ground state.", "A real form can lie above another if it is made at high pressure or temperature. DFT can also misrank two forms, as r²SCAN puts rutile above anatase, and hcp Co above bcc."], "caution": "Some of these results are doubtful; see the notes after them.", "values": {"highest_mode_slope_cm-1_per_GPa": 6.2, "highest_mode_gruneisen_parameter": 1.75, "least_gruneisen_parameter_of_modes_from_50_cm-1": -1.9, "modes": [{"frequency_cm-1": 79, "symmetry": "Tu", "allowed_in": "infrared", "gruneisen_parameter": 0.5, "slope_cm-1_per_GPa": 0.8, "kinetic_energy_and_motion": "Te 85%"}, {"frequency_cm-1": 89, "symmetry": "Au", "allowed_in": "neither Raman nor infrared", "gruneisen_parameter": 1.1, "slope_cm-1_per_GPa": 1.9, "kinetic_energy_and_motion": "Te 93%"}, {"frequency_cm-1": 91, "symmetry": "Eu", "allowed_in": "neither Raman nor infrared", "gruneisen_parameter": 0.7, "slope_cm-1_per_GPa": 1.2, "kinetic_energy_and_motion": "Te 79%, Ni 21%"}, {"frequency_cm-1": 105, "symmetry": "Tg", "allowed_in": "Raman", "gruneisen_parameter": 1.3, "slope_cm-1_per_GPa": 2.7, "kinetic_energy_and_motion": "Te 100%"}, {"frequency_cm-1": 108, "symmetry": "Eg", "allowed_in": "Raman", "gruneisen_parameter": 0.9, "slope_cm-1_per_GPa": 2.1, "kinetic_energy_and_motion": "Te 100%"}, {"frequency_cm-1": 119, "symmetry": "Tu", "allowed_in": "infrared", "gruneisen_parameter": 0.7, "slope_cm-1_per_GPa": 1.6, "kinetic_energy_and_motion": "Te 77%, Ni 23%"}, {"frequency_cm-1": 122, "symmetry": "Tg", "allowed_in": "Raman", "gruneisen_parameter": 0.9, "slope_cm-1_per_GPa": 2.3, "kinetic_energy_and_motion": "Te 100%"}, {"frequency_cm-1": 123, "symmetry": "Ag", "allowed_in": "Raman", "gruneisen_parameter": -1.9, "slope_cm-1_per_GPa": -4.8, "kinetic_energy_and_motion": "Te 100%; stretches Te–Te"}, {"frequency_cm-1": 147, "symmetry": "Tu", "allowed_in": "infrared", "gruneisen_parameter": 2.3, "slope_cm-1_per_GPa": 6.7, "kinetic_energy_and_motion": "Ni 84%, Te 16%; stretches Ni–Te"}, {"frequency_cm-1": 150, "symmetry": "Au", "allowed_in": "neither Raman nor infrared", "gruneisen_parameter": 1.8, "slope_cm-1_per_GPa": 5.6, "kinetic_energy_and_motion": "Ni 93%; stretches Ni–Te"}, {"frequency_cm-1": 156, "symmetry": "Tg", "allowed_in": "Raman", "gruneisen_parameter": -0.3, "slope_cm-1_per_GPa": -1.0, "kinetic_energy_and_motion": "Te 100%; stretches Te–Te"}, {"frequency_cm-1": 161, "symmetry": "Eu", "allowed_in": "neither Raman nor infrared", "gruneisen_parameter": 2.3, "slope_cm-1_per_GPa": 7.6, "kinetic_energy_and_motion": "Ni 79%, Te 21%; stretches Ni–Te"}, {"frequency_cm-1": 162, "symmetry": "Tu", "allowed_in": "infrared", "gruneisen_parameter": 2.1, "slope_cm-1_per_GPa": 6.8, "kinetic_energy_and_motion": "Ni 83%, Te 17%; stretches Ni–Te"}, {"frequency_cm-1": 175, "symmetry": "Tu", "allowed_in": "infrared", "gruneisen_parameter": 1.75, "slope_cm-1_per_GPa": 6.2, "kinetic_energy_and_motion": "Ni 77%, Te 23%; stretches Ni–Te"}], "bulk_modulus_GPa": 50}, "measured": ["Measured on NiTe2 (P-3m1): bulk modulus 53.3 GPa (synchrotron powder XRD at room temperature)."], "structure": {"cell": {"a": 6.47}, "sites": [["Ni", "4a", 0, 0, 0], ["Te", "8c", 0.3726, 0.3726, 0.3726]], "relaxed_in": "r²SCAN", "starting_structure": "a calculated one from the Materials Project"}, "ground_state": {"method": "r²SCAN", "program": "dft", "energy_above_hull_meV_per_atom": 63, "magnetic_order": "antiferromagnetic"}, "notes_on_the_results": {"notes": ["If it's really a metal, free electrons largely hide the infrared lines.", "A separate calculation of its harmonic spectrum, by frozen waves, found no imaginary mode at its own wavevectors.", "The remaining notes are on the crystal's structure and ground state.", "The crystal lies 63 meV per atom above another structure of this formula, a measured one (COD 1539163) in space group P-3m1.", "Only some starts reach its moments, and DFT often gives such a metal moments that the real one lacks, so this one's may not be real.", "In its magnetic order, a distortion strains the crystal by up to 0.5%, which is averaged out in the structure that is given."]}, "run_times": {"this_property": ["r²SCAN relaxation in a fixed cell, 6 runs (12 atoms, 320 k-points, spin-polarised): from 47 s (1 step) to 1.7 min (3 steps) on 16 vCPUs (AMD EPYC), summing to 7.2 min.", "r²SCAN finite-difference Γ-point phonons with their ground state, 3 runs (12 atoms, 320 k-points, spin-polarised): 38 to 61 min each on 16 vCPUs (Intel Xeon), summing to 2.5 h.", "Together these used 42 vCPU-hours."]}}